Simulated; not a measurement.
{"formula": "RbPdIO6", "space_group": "P312", "property": "Bader charges", "method": {"name": "r²SCAN, with Bader's analysis of the density", "program": "our DFT code", "known_error": "In our tests on over 100 crystals, our DFT code's and VASP's mean charges of an element differed by 0.01 e in the median, and by about 0.3 e at most, in perchlorates, where our DFT code's match a calculation with all the electrons."}, "notes": ["A Bader charge is not an oxidation state: in a salt it's usually smaller, and in an alloy it also counts how the atoms share the space.", "Our own script averages the atoms' charges, and gives any maximum of the density on a bond between two like atoms of a non-metal or metalloid to those atoms.", "The values leave out spin–orbit coupling.", "The remaining notes are on the crystal's structure and ground state.", "In our tests on compounds of Rh, Ir, Pd, Pt or Au with oxygen or a halogen, the gap in r²SCAN was typically 30 to 50% narrower than HSE06's, which may itself be too wide."], "structure": {"cell": {"a": 5.154, "c": 6.42}, "sites": [["Rb", "1a", 0, 0, 0], ["Pd", "1d", "1/3", "2/3", 0.5], ["I", "1f", "2/3", "1/3", 0.5], ["O", "6l", 0.3787, 0.0153, 0.6673]], "relaxed_in": "r²SCAN", "starting_structure": "a calculated one from the Open Quantum Materials Database"}, "values": {"mean_charges_e": {"Rb": 0.92, "Pd": 1.52, "I": 3.52, "O": -0.99}, "mean_basin_volumes_Å3": {"Rb": 27.0, "Pd": 11.2, "I": 8.8, "O": 15.1}}, "ground_state": {"method": "r²SCAN", "program": "our DFT code", "energy_above_hull_meV_per_atom": 0, "magnetic_order": "none"}, "notes_on_the_results": {"notes": ["The basins leave out 7% of the cell, where the density is under 0.001 electrons per bohr³."]}, "run_times": {"this_property": ["Our DFT code, r²SCAN single point with Bader charges (9 atoms, 294 k-points): 19 s on 4 vCPUs (Intel Xeon)."]}}